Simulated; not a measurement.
{"what": "The passage of one Ca atom through monolayer 1T-HfS₂ with one S vacancy in the upper face.", "series": ["Metals through monolayer 1T-HfS₂ with one S vacancy in the upper face (the metal changes)", "Ca through openings in monolayer 1T-HfS₂ (the opening changes)", "Ca through sheets with one chalcogen vacancy in the upper face (the sheet changes)"], "method": "Plane-wave PAW DFT in our DFT code, with a smooth cutoff about 330 eV, Gaussian smearing of 0.01 eV, a dipole correction and a search for lower electronic states at each minimum and top. Structures, and every value that names no other method, are from r²SCAN+rVV10 on Γ alone, at its own lattice constant. The values of HSE06+rVV10, rev-vdW-DF2, RPBE are single points at those structures, and not their own minima or saddles. HSE06's rVV10 has our DFT code's own fitted damping. RPBE has no dispersion. Each value under energies includes the change that r²SCAN+rVV10 gave on a Γ-centred 3×3 k-mesh. The periodic cell is neutral, with one guest, and the sheet free-standing, with no substrate, metal film or field. Energies are static, with no zero-point or thermal terms, and with collinear spin and no spin–orbit coupling.", "search": "The learned potential PET-MAD-S 1.6 proposed the structures: it dropped the atom on up to ten spots of each face (or of one, where they're alike) and put it at 16 random places in the sheet, all within 2.7 Å of the defect's middle, and relaxed 15 ways through, of which 3 had their minima relaxed in DFT. The minima and tops given here were then relaxed in r²SCAN+rVV10, with every atom free and the cell fixed, the tops by a climbing elastic band. The atom was also dropped into the widest channel in r²SCAN+rVV10 itself. The path is the lowest over all those hops, which may be joined through copies by symmetry. Hops that looked far lower than the highest weren't climbed. No path was tried on which the atom stays behind in place of one of the sheet's, so a lower route may exist. The landings and the path were chosen on the coarser k-mesh. In choosing the deepest minimum, two more within 0.15 eV of the lowest were also compared on the finer one.", "lab_check": "The barriers are unchecked, as we found no measured one for a metal's passage through a known opening. Against related measurements, mostly on supported sheets or bulk crystals, r²SCAN+rVV10 missed two of our marks. Taking a top under the free atom's energy plus 0.3 eV as passable, it gave 4 of 5 reported outcomes (3 of them inferred with DFT's help), but not the only one that was blocked, Au at bilayer silica. For K on graphene it gave a binding 46% (0.46 eV) stronger, and a height just over 7% lower, than those on graphite, against marks of 25% and 7%. It met our marks on 6 bond lengths in graphene's holes (1.2% off on average; 4 are EXAFS fits of N-doped carbon powders) and on adatoms' sites and magnetism (5 of 6 right, but not Co's site).", "known_errors": "The search can miss a lower path or minimum. A second one, with other random starts and twice the effort, moved 5 of 58 random cases' barriers by over 0.1 eV: one down by 0.4 eV (53%), and four up by 8 to 14%. Another learned potential led DFT to a barrier over 0.1 eV lower in 2 of 27 (by 4 to 5%), and to such a deeper minimum in 1 of 28 (by 7% of its binding). Cells about twice as large moved 10 barriers by 0.05 eV on average (1.5% of their mean, but 45% of the smallest), and their binding energies by up to 7%, though the cases that depend most on the k-mesh weren't among them. In 4 cases VASP, on the same structures, differed by up to 0.02 eV in the barrier (at most 8%) and up to 0.13 eV in the binding energy (29% of that one).", "definitions": "A minimum counts if the guest has pulled none of the sheet's atoms from its place and lies within 3.5 Å of the defect's axis, or else only where no other was found. A landing is the lowest such one that an atom dropped from that side relaxed into, which can lie within the sheet, or at which the proposed paths stopped at over 1.9 Å from the middle on that side, if the way from there has the same top. A barrier is the path's top over that landing, so it leaves out the energy to get away again afterwards. The binding energy is the free atom's and the empty sheet's, less that of the deepest minimum that counts, which needn't lie on the path. A height is over the sheet's middle plane, as that lies about the atom. The solid metal is fcc Ca.", "empty_sheet": {"cell": "Hf16S31", "unstrained_lattice_constant_A": 3.633, "faces_are_alike": false, "widest_straight_channel_radius_to_the_nuclei_A": 2.03, "cell_moment_muB": {"r²SCAN+rVV10": 0.0, "HSE06+rVV10": 0.0, "rev-vdW-DF2": 0.0, "RPBE": 0.0}, "highest_filled_and_lowest_empty_level_from_the_upper_vacuum_eV": {"r²SCAN+rVV10": [-5.13, -4.97], "HSE06+rVV10": [-5.17, -4.81]}, "about": "This is the lowest form that was found from starts near the plain cut. One whose atoms have hopped to other sites could be lower.", "largest_move_as_the_opening_relaxed_A": 0.41}, "free_atom_moment_muB": {"r²SCAN+rVV10": 0.0, "HSE06+rVV10": 0.0, "rev-vdW-DF2": 0.0, "RPBE": 0.0}, "outcome": "In r²SCAN+rVV10 the cell's moment is 2 μB at the upper landing and 0 at the top, so the barrier assumes that the spin changes freely on the way.", "energies": {"barrier_from_above_eV": {"r²SCAN+rVV10": 3.15, "HSE06+rVV10": 3.25, "rev-vdW-DF2": 2.78, "RPBE": 2.71}, "barrier_from_below_eV": {"r²SCAN+rVV10": 2.81, "HSE06+rVV10": 2.68, "rev-vdW-DF2": 2.63, "RPBE": 2.46}, "binding_energy_eV": {"r²SCAN+rVV10": 3.47, "HSE06+rVV10": 3.26, "rev-vdW-DF2": 3.08, "RPBE": 2.69}, "top_over_the_free_atom_eV": {"r²SCAN+rVV10": -0.33, "HSE06+rVV10": -0.01, "rev-vdW-DF2": -0.3, "RPBE": 0.02}, "deepest_minimum_over_the_solid_metal_eV": {"r²SCAN+rVV10": -1.24}, "top_over_the_solid_metal_eV": {"r²SCAN+rVV10": 1.91}, "deepest_minimum_over_an_adatom_on_the_perfect_sheet_eV": {"r²SCAN+rVV10": 0.2, "HSE06+rVV10": -0.01, "rev-vdW-DF2": 0.39, "RPBE": 0.28}, "top_over_an_adatom_on_the_perfect_sheet_eV": {"r²SCAN+rVV10": 3.35, "HSE06+rVV10": 3.23, "rev-vdW-DF2": 3.17, "RPBE": 3.0}}, "agreement": {"barrier_from_above": "The 4 functionals span 0.54 eV (17% of r²SCAN+rVV10's value), and agree on the sign.", "binding_energy": "The 4 functionals span 0.78 eV (22% of r²SCAN+rVV10's value), and agree on the sign.", "top_over_the_free_atom": "The 4 functionals span 0.35 eV (106% of r²SCAN+rVV10's value), and differ in sign."}, "rates": {"about": "log₁₀ of the passages a second of an atom at the upper landing, by Arrhenius's law with an assumed, and not calculated, attempt frequency of 10¹³ per second. It leaves out getting away on the far side, and the atom's leaving by easier ways.", "at_100_C": {"r²SCAN+rVV10": -29.5, "HSE06+rVV10": -30.9, "rev-vdW-DF2": -24.5, "RPBE": -23.6, "spread_in_decades": 7.3}, "at_400_C": {"r²SCAN+rVV10": -10.6, "HSE06+rVV10": -11.3, "rev-vdW-DF2": -7.8, "RPBE": -7.3, "spread_in_decades": 4.0}}, "landing_from_above": {"height_A": 2.68, "nearest_neighbours_A": {"S": [2.69, 2.69], "Hf": [3.44, 3.44]}, "guest_hirshfeld_moment_muB": 0.03, "guest_bader_charge_e": 1.43, "largest_move_of_a_sheet_atom_A": 0.29, "cell_moment_muB": {"r²SCAN+rVV10": 2.0, "HSE06+rVV10": 2.0, "rev-vdW-DF2": 2.0, "RPBE": 2.0}, "about_the_moments": "On the finer k-mesh r²SCAN+rVV10 gives the cell 0.0 μB, so these moments, and the splitting of any levels, come partly from the coarser one.", "highest_filled_and_lowest_empty_level_from_the_upper_vacuum_eV": {"r²SCAN+rVV10": [-4.2, -4.09], "HSE06+rVV10": [-4.24, -3.96]}}, "landing_from_below": {"height_A": -2.94, "nearest_neighbours_A": {"S": [2.6, 2.6, 2.6]}, "guest_hirshfeld_moment_muB": 0.04, "guest_bader_charge_e": 1.52, "largest_move_of_a_sheet_atom_A": 0.1, "cell_moment_muB": {"r²SCAN+rVV10": 2.0, "HSE06+rVV10": 2.0, "rev-vdW-DF2": 2.0, "RPBE": 2.0}, "highest_filled_and_lowest_empty_level_from_the_upper_vacuum_eV": {"r²SCAN+rVV10": [-5.15, -5.01], "HSE06+rVV10": [-5.18, -4.86]}}, "top_of_the_path": {"height_A": -1.86, "nearest_neighbours_A": {"S": [2.57, 2.67, 2.71, 2.95], "Hf": [3.25, 3.68]}, "guest_hirshfeld_moment_muB": 0.0, "guest_bader_charge_e": 1.51, "sheet_bonds_opened": ["Hf–S from 2.49 to 3.17 Å", "Hf–S from 2.51 to 5.53 Å", "Hf–S from 2.65 to 4.52 Å", "Hf–S from 2.55 to 3.88 Å"], "sheet_bonds_made": ["Hf–S from 4.21 to 2.42 Å", "Hf–S from 5.38 to 2.89 Å"], "largest_move_of_a_sheet_atom_A": 2.14, "cell_moment_muB": {"r²SCAN+rVV10": 0.0, "HSE06+rVV10": 0.0, "rev-vdW-DF2": 0.0, "RPBE": 0.0}, "about_the_moments": "On the finer k-mesh r²SCAN+rVV10 gives the cell 1.33 μB, so these moments, and the splitting of any levels, come partly from the coarser one.", "highest_filled_and_lowest_empty_level_from_the_upper_vacuum_eV": {"r²SCAN+rVV10": [-4.85, -4.7], "HSE06+rVV10": [-4.87, -4.56]}, "energy_of_bending_the_sheet_alone_eV": 4.98}, "lower_minimum_away_from_the_opening": {"under_the_deepest_that_counts_eV": 0.15, "height_A": 3.06, "from_the_axis_A": 4.19, "nearest_neighbours_A": {"S": [2.58, 2.6, 2.6]}}, "path": {"about": "From above to below, in r²SCAN+rVV10, without the finer mesh. Energies count from the landing from above, and the images' include the smearing's entropy.", "steps": [{"minimum_eV": 0.0, "height_A": 2.68, "nearest_neighbours_A": {"S": [2.69, 2.69], "Hf": [3.44, 3.44]}}, {"hop": "climbed", "top_eV": 2.91, "images_height_A": [2.68, 1.78, 0.41, 0.58, -0.48, -1.86, -2.93, -3.17, -2.94], "images_eV": [0.0, 1.58, 1.92, 2.77, 2.43, 2.91, 1.91, 0.48, 0.14], "images_cell_moment_muB": [2.0, 0.0, 0.0, 0.0, 0.0, 0.0, 2.0, 2.0, 2.0], "its_dips_relaxed": [{"minimum_eV": 2.31, "height_A": 0.03, "nearest_neighbours_A": {"S": [2.66, 2.7, 2.7, 2.74, 2.76], "Hf": [3.45, 3.6, 3.67]}}]}, {"minimum_eV": 0.14, "height_A": -2.94, "nearest_neighbours_A": {"S": [2.6, 2.6, 2.6]}}], "crosses_this_far_from_the_axis_A": 1.9, "higher_paths_tops_eV": [3.57, 3.57]}, "structures": {"about": "Cartesian positions in Å, from r²SCAN+rVV10, of the guest and of 24 of the sheet's atoms about its way.", "cell": [[14.533, 0.0, 0.0], [-7.267, 12.586, 0.0], [0.0, 0.0, 17.0]], "empty": ["Hf -2.09 1.21 -0.27", "S -1.76 -1.01 -1.39", "Hf -3.67 4.26 0.06", "S -1.82 3.06 1.38", "S -3.79 2.19 -1.58", "Hf 0.00 -2.41 -0.27", "S 1.74 -3.10 1.38", "S 0.00 -4.37 -1.58", "Hf 2.09 1.21 -0.27", "S 3.56 0.04 1.38", "S 1.76 -1.01 -1.39", "Hf 0.00 4.20 0.01", "S 1.82 3.06 1.38", "S 0.00 2.03 -1.39", "S -1.83 5.25 -1.41", "Hf 3.64 -2.10 0.01", "S 3.79 2.19 -1.58", "S 1.83 5.25 -1.41", "Hf -5.52 1.04 0.06", "S -3.56 0.04 1.38", "S -5.46 -1.04 -1.41", "S -5.44 3.14 1.50", "Hf -3.64 -2.10 0.01", "S -1.74 -3.10 1.38"], "landing_from_above": ["Ca 0.00 1.24 2.45", "Hf -1.90 1.07 -0.42", "S -1.82 -1.11 -1.58", "Hf -3.67 4.22 0.06", "S -1.74 2.99 1.37", "S -3.76 2.19 -1.50", "Hf 0.00 -2.21 -0.21", "S 1.74 -3.03 1.42", "S 0.00 -4.30 -1.42", "Hf 1.90 1.07 -0.42", "S 3.43 0.04 1.34", "S 1.82 -1.10 -1.58", "Hf 0.00 4.24 -0.10", "S 1.74 2.99 1.37", "S 0.00 2.17 -1.65", "S -1.87 5.26 -1.43", "Hf 3.66 -2.12 -0.02", "S 3.76 2.18 -1.50", "S 1.87 5.26 -1.43", "Hf -5.46 1.06 0.09", "S -3.43 0.04 1.34", "S -5.46 -1.01 -1.40", "S -5.40 3.12 1.57", "Hf -3.66 -2.12 -0.02", "S -1.74 -3.03 1.42"], "landing_from_below": ["Ca 0.00 0.00 -3.00", "Hf -2.12 1.22 -0.17", "S -1.78 -1.03 -1.42", "Hf -3.67 4.27 0.05", "S -1.80 3.08 1.40", "S -3.76 2.17 -1.56", "Hf 0.00 -2.45 -0.17", "S 1.77 -3.10 1.40", "S 0.00 -4.35 -1.56", "Hf 2.12 1.22 -0.17", "S 3.57 0.02 1.40", "S 1.78 -1.03 -1.42", "Hf 0.00 4.29 0.04", "S 1.80 3.08 1.40", "S 0.00 2.06 -1.42", "S -1.82 5.24 -1.44", "Hf 3.72 -2.15 0.04", "S 3.76 2.17 -1.56", "S 1.82 5.24 -1.44", "Hf -5.54 1.04 0.05", "S -3.57 0.02 1.40", "S -5.45 -1.04 -1.44", "S -5.44 3.14 1.49", "Hf -3.72 -2.15 0.04", "S -1.77 -3.10 1.40"], "top_of_the_path": ["Ca -1.46 1.48 -2.40", "Hf -4.11 0.68 -0.71", "S -1.97 -0.84 -1.09", "Hf -3.55 4.14 -0.38", "S -1.77 2.55 0.33", "S -3.92 2.53 -2.34", "Hf -0.07 -2.29 -0.21", "S 1.76 -3.06 1.31", "S -0.07 -4.27 -1.50", "Hf 2.21 1.26 -0.61", "S 3.45 0.07 1.27", "S 1.68 -1.00 -1.52", "Hf 0.08 4.15 -0.39", "S 1.76 2.96 1.14", "S 0.86 2.55 -2.24", "S -1.76 5.35 -1.72", "Hf 3.66 -2.08 -0.10", "S 4.18 2.23 -1.50", "S 2.08 5.38 -1.44", "Hf -5.78 1.33 1.60", "S -3.82 -0.06 1.69", "S -5.45 -1.25 -1.29", "S -5.18 3.65 1.78", "Hf -3.63 -2.23 0.32", "S -1.63 -3.14 1.58"]}, "run_times": ["relaxation with r²SCAN+rVV10 in our DFT code (3 atoms): 8 s on 8 vCPUs (AMD EPYC).", "starting structures, relaxed by the learned potential PET-MAD-S 1.6 (47 atoms): 39 s on 4 vCPUs (AMD EPYC).", "r²SCAN+rVV10 relaxations in our DFT code, with searches for lower electronic states, 26 runs (47 to 48 atoms): 51 to 614 s each on 16 vCPUs (AMD EPYC, AMD EPYC 9755, Intel Xeon).", "a search for resting places and paths, by the learned potential PET-MAD-S 1.6 (48 atoms): 389 s on 8 vCPUs (AMD EPYC).", "r²SCAN+rVV10 climbing elastic band in our DFT code, with a search for lower electronic states at its top, 3 runs (48 atoms): 972 to 1,958 s each on 16 vCPUs (AMD EPYC, Intel Xeon).", "single points in our DFT code, with searches for lower electronic states, by r²SCAN+rVV10, rev-vdW-DF2, RPBE, 7 runs (1 to 48 atoms): 56 to 1,175 s each on 16 vCPUs (AMD EPYC, AMD EPYC 9755, Intel Xeon).", "HSE06+rVV10 single point in our DFT code, started from r²SCAN+rVV10's, with searches for lower electronic states, 3 runs (48 atoms): 33 to 56 s each on one H100.", "single points in our DFT code, with searches for lower electronic states, by r²SCAN+rVV10 (47 atoms): 169 s on 16 vCPUs (Intel Xeon).", "HSE06+rVV10 single point in our DFT code, started from r²SCAN+rVV10's, with searches for lower electronic states, 2 runs (1 to 47 atoms): 23 to 26 s each on one H200.", "r²SCAN+rVV10 relaxation of the solid metal in our DFT code (1 atoms): 32 s on 8 vCPUs (AMD EPYC)."]}